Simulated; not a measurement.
{"formula": "Ba2CeNiO5", "space_group": "Cmc2_1", "property": "band gap", "method": {"name": "HSE06, without phonons or spin–orbit coupling", "program": "dft", "known_error": "In our tests on 44 magnetic insulators of 3d metals, HSE06 missed the measured gap, mostly an edge of absorption, by 0.7 eV on average, and was usually too wide."}, "notes": ["Whether the gap is direct is judged in the zone of the magnetic cell, which is twice as large as the crystal's primitive cell and folds its bands.", "Excitations within a partly filled d shell can absorb light far below this gap.", "The remaining notes are on the crystal's structure and ground state.", "r²SCAN+U can choose the wrong magnetic order, or give one to a crystal that really has none."], "values": {"band_gap_eV": 3.03, "gap_type": "direct", "least_direct_gap_eV": 3.03, "sizes_of_the_largest_moments_within_atomic_spheres_μB": {"Ni": 1.6}}, "structure": {"cell": {"a": 3.648, "b": 14.733, "c": 11.193}, "sites": [["Ba", "4a", 0, 0.1016, 0], ["Ba", "4a", 0, 0.1281, 0.3587], ["Ce", "4a", 0, 0.1997, 0.6602], ["Ni", "4a", 0, 0.4549, 0.2428], ["O", "4a", 0, 0.0422, 0.6773], ["O", "4a", 0, 0.2913, 0.0352], ["O", "4a", 0, 0.3185, 0.2884], ["O", "4a", 0, 0.3428, 0.6783], ["O", "4a", 0, 0.5048, 0.4016]], "relaxed_in": "r²SCAN+U (U = 1 eV on Ce and 2.4 eV on Ni)", "starting_structure": "a calculated one from the Alexandria database"}, "ground_state": {"method": "r²SCAN+U", "program": "dft", "energy_above_hull_meV_per_atom": 99, "band_gap_eV": 1.73, "magnetic_order": "antiferromagnetic"}, "run_times": {"this_property": ["HSE06 single point with band energies (36 atoms, 12 k-points, bands at 6 k-points, spin-polarised): 23 min on 32 vCPUs (Intel Xeon)."]}}